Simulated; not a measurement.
{"formula": "Ba4Ag2N", "space_group": "I4/mmm", "property": "relaxed structure and formation energy", "method": {"name": "r²SCAN", "program": "dft", "known_error": "On alloys and other crystals with few anions or none in our tests, it missed measured formation enthalpies by 0.05 eV per atom and volumes by 1.5% on average. Its competing phases and elements may have used any of our builds. Put on one zero, their energies agreed within 0.13 meV per atom in nine of ten, but about one magnetic run in fifty ended in another state."}, "notes": ["A learned potential took the relaxation's first steps, and DFT finished it. No distortion of lower symmetry was looked for, except any that an order of spins or orbitals brings, so the crystal may be unstable against one.", "The hull is built from a list of measured and predicted phases of these elements, in the same method. Most of those were relaxed by a learned potential and then loosely by DFT, which in a few left the potential's cell as it was.", "In our tests the cohesive energies of 22 transition metals missed by 0.4 eV per atom on average, and a compound carries its elements' errors in proportion.", "The states at the Fermi level are averaged over about 0.1 eV.", "A label such as Ba1 counts that element's sites, in the structure's order.", "The formation energy is relative to bcc Ba, fcc Ag and N₂ molecules.", "Our list of phases has no other structure of this formula, so none was compared."], "structure": {"cell": {"a": 5.535, "c": 16.724}, "sites": [["Ba", "4c", 0, 0.5, 0], ["Ba", "4e", 0, 0, 0.1634], ["Ag", "4e", 0, 0, 0.3666], ["N", "2a", 0, 0, 0]], "relaxed_in": "r²SCAN", "before_relaxation": {"source": "a calculated one from the Alexandria database", "space_group": "I4/mmm", "cell": {"a": 5.598, "c": 16.993}, "sites": [["Ba", "4c", 0, 0.5, 0], ["Ba", "4e", 0, 0, 0.1638], ["Ag", "4e", 0, 0, 0.3675], ["N", "2a", 0, 0, 0]]}}, "values": {"formation_energy_eV_per_atom": -0.319, "energy_above_hull_meV_per_atom": 87, "cohesive_energy_eV_per_atom": 2.99, "band_gap_eV": 0.0, "states_at_fermi_level_per_eV_per_atom": 0.52, "unenhanced_sommerfeld_coefficient_mJ_per_K2_per_mol_of_atoms": 1.22, "density_g_per_cm3": 5.05, "volume_Å3_per_atom": 36.6, "magnetic_order": "none", "dimensions_of_bonding": 3, "is_polar": false, "nearest_neighbours_Å": {"Ba–N": 2.73, "Ba–Ag": 3.4}, "neighbours": {"Ba1": "2 N at 2.77 Å (180° apart) and 4 Ag at 3.55 Å", "Ba2": "1 N at 2.73 Å, 5 Ag (1 at 3.40 and 4 at 3.95 Å) and 4 Ba at 3.89 Å", "Ag": "9 Ba (1 at 3.40, 4 at 3.55 and 4 at 3.95 Å)", "N": "6 Ba (2 at 2.73 and 4 at 2.77 Å) [NBa₆ octahedron]"}, "lowest_mixture_of_other_formulas": [{"formula": "BaAg", "space_group": "Pnma", "share_of_atoms": 0.571, "formation_energy_eV_per_atom": -0.267, "structure_is_from": "the Materials Project"}, {"formula": "Ba2N", "space_group": "R-3m", "share_of_atoms": 0.429, "formation_energy_eV_per_atom": -0.59, "structure_is_from": "the Materials Project"}], "energy_above_that_mixture_meV_per_atom": 87}, "notes_on_the_results": {"notes": ["No moments survive from a start with parallel spins. The first, coarse run had moments, which died in the relaxation."]}, "run_times": {"relaxation_and_ground_state": ["The learned potential PET-MAD, first guess at the structure, which DFT may not use (7 atoms): 10 s on 4 vCPUs (AMD EPYC).", "r²SCAN single point, 3 runs (7 atoms): from 10 s (147 k-points, light settings) to 19 s (147 k-points, spin-polarised, light settings) on 4 vCPUs (Intel Xeon), summing to 43 s.", "r²SCAN relaxation, 2 runs (7 atoms): 11 s (392 k-points, 4 steps) and 14 s (147 k-points, spin-polarised, 6 steps) on 16 vCPUs (Intel Xeon).", "r²SCAN single point with band energies (7 atoms, 200 k-points, bands at 87 k-points): 30 s on 4 vCPUs (Intel Xeon).", "Together these used 12 vCPU-minutes."]}}